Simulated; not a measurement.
{"formula": "Au3InSb2", "space_group": "I4/mmm", "property": "Bader charges", "method": {"name": "r²SCAN, with Bader's analysis of the density", "program": "our DFT code", "known_error": "In our tests on over 100 crystals, our DFT code's and VASP's mean charges of an element differed by 0.01 e in the median, and by about 0.3 e at most, in perchlorates, where our DFT code's match a calculation with all the electrons."}, "notes": ["Sites are numbered by element in the order of the structure's list, and are given only where an element's atoms differ by 0.05 e or more.", "A Bader charge is not an oxidation state: in a salt it's usually smaller, and in an alloy it also counts how the atoms share the space.", "Our own script averages the atoms' charges, and gives any maximum of the density on a bond between two like atoms of a non-metal or metalloid to those atoms.", "Electrons between the atoms, as in an electride, count as an atom's unless the density has a maximum there.", "The values leave out spin–orbit coupling."], "values": {"mean_charges_e": {"Au": -0.62, "In": 0.79, "Sb": 0.53}, "charges_of_unlike_sites_e": {"Au1": -0.78, "Au2": -0.54}, "mean_basin_volumes_Å3": {"Au": 24.8, "In": 19.2, "Sb": 22.8}}, "structure": {"cell": {"a": 3.979, "c": 17.599}, "sites": [["Au", "2a", 0, 0, 0], ["Au", "4e", 0, 0, 0.3291], ["In", "2b", 0, 0, 0.5], ["Sb", "4e", 0, 0, 0.1555]], "relaxed_in": "r²SCAN", "starting_structure": "a calculated one from the Alexandria database"}, "ground_state": {"method": "r²SCAN", "program": "our DFT code", "energy_above_hull_meV_per_atom": 30, "magnetic_order": "none"}, "run_times": {"this_property": ["Our DFT code, r²SCAN single point with Bader charges (6 atoms, 675 k-points): 16 s on 4 vCPUs (AMD EPYC)."]}}